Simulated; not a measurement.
{"what": "The passage of one Ag atom through monolayer h-BN with a four-atom hole (one N and its three neighbours) whose 6 rim atoms are replaced by O.", "series": ["Metals through monolayer h-BN with a four-atom hole (one N and its three neighbours) whose 6 rim atoms are replaced by O (the metal changes)", "Ag through openings in monolayer h-BN (the opening changes)"], "method": "Plane-wave PAW DFT in our DFT code, with a smooth cutoff about 540 eV, Gaussian smearing of 0.01 eV, a dipole correction and a search for lower electronic states at each minimum and top. Structures, and every value that names no other method, are from r²SCAN+rVV10 on Γ alone, at its own lattice constant. The values of HSE06+rVV10, rev-vdW-DF2, RPBE are single points at those structures, and not their own minima or saddles. HSE06's rVV10 has our DFT code's own fitted damping. RPBE has no dispersion. The periodic cell is neutral, with one guest, and the sheet free-standing, with no substrate, metal film or field. Energies are static, with no zero-point or thermal terms, and with collinear spin and no spin–orbit coupling.", "search": "The learned potential PET-MAD-S 1.6 proposed the structures: it dropped the atom on up to ten spots of each face (or of one, where they're alike) and put it at 16 random places in the sheet, all within 3.1 Å of the defect's middle. The minima and tops given here were then relaxed in r²SCAN+rVV10, with every atom free and the cell fixed, the tops by a climbing elastic band. The atom was also dropped into the widest channel in r²SCAN+rVV10 itself. The path is the lowest over all those hops, which may be joined through copies by symmetry. Hops that looked far lower than the highest weren't climbed. No path was tried on which the atom stays behind in place of one of the sheet's, so a lower route may exist.", "lab_check": "The barriers are unchecked, as we found no measured one for a metal's passage through a known opening. Against related measurements, mostly on supported sheets or bulk crystals, r²SCAN+rVV10 missed two of our marks. Taking a top under the free atom's energy plus 0.3 eV as passable, it gave 4 of 5 reported outcomes (3 of them inferred with DFT's help), but not the only one that was blocked, Au at bilayer silica. For K on graphene it gave a binding 46% (0.46 eV) stronger, and a height just over 7% lower, than those on graphite, against marks of 25% and 7%. It met our marks on 6 bond lengths in graphene's holes (1.2% off on average; 4 are EXAFS fits of N-doped carbon powders) and on adatoms' sites and magnetism (5 of 6 right, but not Co's site).", "known_errors": "The search can miss a lower path or minimum. A second one, with other random starts and twice the effort, moved 5 of 58 random cases' barriers by over 0.1 eV: one down by 0.4 eV (53%), and four up by 8 to 14%. Another learned potential led DFT to a barrier over 0.1 eV lower in 2 of 27 (by 4 to 5%), and to such a deeper minimum in 1 of 28 (by 7% of its binding). Cells about twice as large moved 10 barriers by 0.05 eV on average (1.5% of their mean, but 45% of the smallest), and their binding energies by up to 7%, though the cases that depend most on the k-mesh weren't among them. In 4 cases VASP, on the same structures, differed by up to 0.02 eV in the barrier (at most 8%) and up to 0.13 eV in the binding energy (29% of that one).", "definitions": "A minimum counts if the guest has pulled none of the sheet's atoms from its place and lies within 3.9 Å of the defect's axis, or else only where no other was found. A landing is the lowest such one that an atom dropped from that side relaxed into, which can lie within the sheet, or at which the proposed paths stopped at over 0.5 Å from the middle on that side, if the way from there has the same top. A barrier is the path's top over that landing, so it leaves out the energy to get away again afterwards. The binding energy is the free atom's and the empty sheet's, less that of the deepest minimum that counts, which needn't lie on the path. A height is over the sheet's middle plane, as that lies about the atom. The solid metal is fcc Ag.", "empty_sheet": {"cell": "B33O6N29", "unstrained_lattice_constant_A": 2.499, "faces_are_alike": true, "widest_straight_channel_radius_to_the_nuclei_A": 2.56, "buckling_A": 0.01, "cell_moment_muB": {"r²SCAN+rVV10": 0.0, "HSE06+rVV10": 0.0, "rev-vdW-DF2": 0.0, "RPBE": 0.0}, "highest_filled_and_lowest_empty_level_from_the_upper_vacuum_eV": {"r²SCAN+rVV10": [-6.24, -0.85], "HSE06+rVV10": [-6.8, -1.04]}, "about": "This is the lowest form that was found from starts near the plain cut. One whose atoms have hopped to other sites could be lower.", "largest_move_as_the_opening_relaxed_A": 0.1}, "free_atom_moment_muB": {"r²SCAN+rVV10": 1.0, "HSE06+rVV10": 1.0, "rev-vdW-DF2": 1.0, "RPBE": 1.0}, "energies": {"barrier_from_above_eV": {"r²SCAN+rVV10": 0.81, "HSE06+rVV10": 0.83, "rev-vdW-DF2": 0.84, "RPBE": 1.27}, "binding_energy_eV": {"r²SCAN+rVV10": 0.45, "HSE06+rVV10": 0.26, "rev-vdW-DF2": 0.22, "RPBE": -0.26}, "top_over_the_free_atom_eV": {"r²SCAN+rVV10": 0.36, "HSE06+rVV10": 0.57, "rev-vdW-DF2": 0.63, "RPBE": 1.54}, "deepest_minimum_over_the_solid_metal_eV": {"r²SCAN+rVV10": 2.72}, "top_over_the_solid_metal_eV": {"r²SCAN+rVV10": 3.53}, "deepest_minimum_over_an_adatom_on_the_perfect_sheet_eV": {"r²SCAN+rVV10": -0.15, "HSE06+rVV10": -0.08, "rev-vdW-DF2": -0.04, "RPBE": 0.04}, "top_over_an_adatom_on_the_perfect_sheet_eV": {"r²SCAN+rVV10": 0.66, "HSE06+rVV10": 0.75, "rev-vdW-DF2": 0.8, "RPBE": 1.31}}, "agreement": {"barrier_from_above": "The 4 functionals span 0.46 eV (57% of r²SCAN+rVV10's value), and agree on the sign.", "binding_energy": "The 4 functionals span 0.71 eV (158% of r²SCAN+rVV10's value), and differ in sign.", "top_over_the_free_atom": "The 4 functionals span 1.18 eV (328% of r²SCAN+rVV10's value), and agree on the sign."}, "rates": {"about": "log₁₀ of the passages a second of an atom at the upper landing, by Arrhenius's law with an assumed, and not calculated, attempt frequency of 10¹³ per second. It leaves out getting away on the far side, and the atom's leaving by easier ways.", "at_100_C": {"r²SCAN+rVV10": 2.1, "HSE06+rVV10": 1.8, "rev-vdW-DF2": 1.7, "RPBE": -4.2, "spread_in_decades": 6.2}, "at_400_C": {"r²SCAN+rVV10": 6.9, "HSE06+rVV10": 6.8, "rev-vdW-DF2": 6.7, "RPBE": 3.5, "spread_in_decades": 3.4}}, "landing_from_above": {"height_A": 1.64, "nearest_neighbours_A": {"O": [3.04, 3.04, 3.04, 3.04, 3.05, 3.05], "B": [3.35, 3.35, 3.36]}, "guest_hirshfeld_moment_muB": 0.81, "guest_bader_charge_e": 0.04, "largest_move_of_a_sheet_atom_A": 0.04, "cell_moment_muB": {"r²SCAN+rVV10": 1.0, "HSE06+rVV10": 1.0, "rev-vdW-DF2": 1.0, "RPBE": 1.0}, "highest_filled_and_lowest_empty_level_from_the_upper_vacuum_eV": {"r²SCAN+rVV10": [-3.57, -2.29], "HSE06+rVV10": [-3.6, -2.07]}}, "top_of_the_path": {"height_A": -0.0, "nearest_neighbours_A": {"O": [2.58, 2.58, 2.58, 2.58, 2.58, 2.58], "B": [2.96, 2.96, 2.96]}, "guest_hirshfeld_moment_muB": 0.46, "guest_bader_charge_e": 0.25, "largest_move_of_a_sheet_atom_A": 0.03, "cell_moment_muB": {"r²SCAN+rVV10": 1.0, "HSE06+rVV10": 1.0, "rev-vdW-DF2": 0.95, "RPBE": 1.0}, "highest_filled_and_lowest_empty_level_from_the_upper_vacuum_eV": {"r²SCAN+rVV10": [-1.89, -1.35], "HSE06+rVV10": [-2.01, -1.42]}, "energy_of_bending_the_sheet_alone_eV": 0.05}, "path": {"about": "From above to below, in r²SCAN+rVV10. Energies count from the landing from above, and the images' include the smearing's entropy.", "steps": [{"minimum_eV": 0.0, "height_A": 1.64, "nearest_neighbours_A": {"O": [3.04, 3.04, 3.04, 3.04, 3.05, 3.05], "B": [3.35, 3.35, 3.36]}}, {"hop": "climbed", "top_eV": 0.81, "images_height_A": [1.64, 0.85, -0.0, -0.55, -1.14, -1.64], "images_eV": [0.0, 0.26, 0.81, 0.5, 0.09, 0.0], "images_cell_moment_muB": [1.0, 1.0, 1.0, 1.0, 1.0, 1.0]}, {"minimum_eV": 0.0, "height_A": -1.64, "nearest_neighbours_A": {"O": [3.04, 3.04, 3.04, 3.04, 3.05, 3.05], "B": [3.35, 3.35, 3.36]}}], "crosses_this_far_from_the_axis_A": 0.0}, "structures": {"about": "Cartesian positions in Å, from r²SCAN+rVV10, of the guest and of 24 of the sheet's atoms about its way.", "cell": [[14.996, 0.0, 0.0], [-7.498, 12.987, 0.0], [0.0, 0.0, 14.0]], "empty": ["B -2.44 2.88 0.00", "O -1.20 2.26 0.00", "B 1.28 -3.55 0.00", "N 2.50 -4.32 0.00", "O 1.35 -2.17 0.00", "O 2.56 -0.09 0.00", "B 0.00 2.93 0.00", "O 1.20 2.26 0.00", "N 0.00 4.36 0.00", "B 2.53 -1.46 0.00", "N 3.78 -2.18 0.00", "B 3.71 0.67 0.00", "N 4.99 -0.01 0.00", "B 2.44 2.88 0.00", "N 3.68 2.13 0.00", "N 2.49 4.33 0.00", "N -3.78 -2.18 0.00", "B -3.71 0.67 0.00", "O -2.56 -0.09 0.00", "N -3.68 2.13 0.00", "B -1.28 -3.55 0.00", "N 0.00 -4.25 0.00", "B -2.53 -1.46 0.00", "O -1.35 -2.17 0.00"], "landing_from_above": ["Ag 0.00 -0.01 1.61", "B -2.44 2.88 -0.01", "O -1.20 2.26 -0.04", "B 1.28 -3.55 -0.01", "N 2.50 -4.32 0.00", "O 1.35 -2.17 -0.04", "O 2.55 -0.09 -0.04", "B 0.00 2.93 -0.02", "O 1.20 2.26 -0.04", "N 0.00 4.36 0.00", "B 2.54 -1.47 -0.02", "N 3.78 -2.18 0.00", "B 3.71 0.67 -0.01", "N 4.99 -0.01 0.00", "B 2.44 2.88 -0.01", "N 3.68 2.13 -0.01", "N 2.49 4.33 0.00", "N -3.78 -2.18 0.00", "B -3.71 0.67 -0.02", "O -2.55 -0.09 -0.04", "N -3.68 2.13 -0.01", "B -1.28 -3.55 -0.01", "N 0.00 -4.25 -0.01", "B -2.54 -1.47 -0.02", "O -1.35 -2.17 -0.04"], "top_of_the_path": ["Ag 0.00 0.00 0.00", "B -2.45 2.89 0.00", "O -1.20 2.28 0.00", "B 1.28 -3.56 0.00", "N 2.51 -4.33 0.00", "O 1.37 -2.18 0.00", "O 2.57 -0.10 0.00", "B 0.00 2.96 0.00", "O 1.20 2.28 0.00", "N 0.00 4.38 0.00", "B 2.56 -1.48 0.00", "N 3.79 -2.19 0.00", "B 3.73 0.67 0.00", "N 5.00 -0.01 0.00", "B 2.45 2.89 0.00", "N 3.69 2.13 0.00", "N 2.49 4.33 0.00", "N -3.79 -2.19 0.00", "B -3.73 0.67 0.00", "O -2.57 -0.10 0.00", "N -3.69 2.13 0.00", "B -1.28 -3.56 0.00", "N 0.00 -4.26 0.00", "B -2.56 -1.48 0.00", "O -1.37 -2.18 0.00"]}, "run_times": ["relaxation with r²SCAN+rVV10 in our DFT code (2 atoms): 4 s on 8 vCPUs (AMD EPYC).", "starting structures, relaxed by the learned potential PET-MAD-S 1.6 (68 atoms): 58 s on 4 vCPUs (AMD EPYC).", "r²SCAN+rVV10 relaxations in our DFT code, with searches for lower electronic states, 8 runs (68 to 69 atoms): 30 to 187 s each on 16 vCPUs (AMD EPYC).", "a search for resting places and paths, by the learned potential PET-MAD-S 1.6 (69 atoms): 167 s on 8 vCPUs (AMD EPYC).", "r²SCAN+rVV10 climbing elastic band in our DFT code, with a search for lower electronic states at its top (69 atoms): 592 s on 16 vCPUs (AMD EPYC).", "single points in our DFT code, with searches for lower electronic states, by r²SCAN+rVV10, rev-vdW-DF2, RPBE, 4 runs (1 to 69 atoms): 50 to 250 s each on 16 vCPUs (AMD EPYC).", "HSE06+rVV10 single point in our DFT code, started from r²SCAN+rVV10's, with searches for lower electronic states, 3 runs (1 to 69 atoms): 18 to 26 s each on one H200.", "single points in our DFT code, with searches for lower electronic states, by r²SCAN+rVV10 (68 atoms): 68 s on 16 vCPUs (AMD EPYC).", "HSE06+rVV10 single point in our DFT code, started from r²SCAN+rVV10's, with searches for lower electronic states (68 atoms): 20 s on one H100.", "r²SCAN+rVV10 relaxation of the solid metal in our DFT code (1 atoms): 17 s on 8 vCPUs (AMD EPYC)."]}